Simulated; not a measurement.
{"material": "amorphous B₀.₇Ge₀.₃O₁.₆₅ on GaN", "family": "amorphous insulators on GaN and silicon carbide", "design": {"channel": "GaN", "host": "B", "guest": "Ge", "share": 0.3, "nitrogen": 0}, "what": "band alignment of amorphous B₀.₇Ge₀.₃O₁.₆₅ on GaN(0001)", "method": "The line-up is the mean of 10 stacks in r²SCAN, and the insulator's edges are the median of 6 vibrating cells in dielectric-dependent PBE0. All were quenched with the learned potential PET-MAD. The channel's edges are HSE06's, with spin–orbit coupling. The code is our DFT code, but for the channel's lattice and spin–orbit shift and the permittivity, which are VASP's. The interfaces are abrupt, with no interlayer. A stack has a gap if r²SCAN gives it over 0.3 eV at its one k-point. The others are averaged in, and the barriers are unsound if they are the majority. The optical permittivity is from r²SCAN in VASP.", "check_against_measurements": {"summary": "Barriers for holes were compared with 18 photoemission values from three groups, mostly of simple oxides on GaN. A change of insulator within one group's values was 0.63 eV off, against 1.03 eV for predicting no change, but among the metal oxides alone it was hardly better than predicting no change. Barriers for electrons failed the same check (1.6 eV off, no better than no change), and oxynitrides, the interface's own dipole and the other properties are unchecked.", "properties": {"barrier for holes": {"bar": "missed, with an error in a change of 0.63 eV, where 0.5 was allowed and predicting no change gives 1.03", "least_change_taken_as_resolved": "0.65 eV"}}, "failed": {"barrier for electrons": "an error in a change of 1.63 eV, against a bar of 0.50 and 1.60 for predicting no change"}}, "known_limit": "Against 12 measured cases on GaN and SiC, ten of this method's conduction edges were within about 0.8 eV, as often high as low. MgO's was about 3 eV too low, and that of an oxide of Al and Ti 1.5 eV too high. So a change in the barrier for electrons between insulators was no better than predicting none.", "caveats": ["By our own rule, a cell is partly crystallised if its cations' strongest Bragg peak is over half a perfect crystal's. Glassy ones have 0.15 to 0.4 of it, and some lie between.", "The hybrid's gaps of these glasses can miss those of real films by about 2 eV either way. Silica's is 9.9 eV against a measured 8.9 (Afanas'ev and Stesmans, 2000), and MgO's barriers on GaN are 2.3 eV for holes and 0.1 for electrons, against a measured 1.2 and 2.8 (Supardan and colleagues, 2019)."], "percent_of_stacks_with_a_gap": 80.0, "channel_gap_ev": 3.154, "values": {"electron_barrier_ev": 2.947, "hole_barrier_ev": 2.783, "insulator_gap_ev": 8.884, "density_g_cm3": 2.295, "optical_permittivity": 2.135}, "standard_errors_of_sampling": {"electron_barrier_ev": 0.233, "hole_barrier_ev": 0.202, "insulator_gap_ev": 0.348, "density_g_cm3": 0.017, "optical_permittivity": 0.017}, "partly_crystallised_but_counted_with_the_rest": {"stacks": "0 of 10", "cells_of_the_glass": "0 of 6"}, "definitions": "The barrier for holes is the channel's valence edge less the insulator's, and that for electrons is the insulator's conduction edge less the channel's. By our own rule, the glass's valence edge passes over one filled level for every 20 anions, which in oxides usually puts it 0.2 to 0.7 eV under the highest, and with nitrogen can put it further. Its conduction edge passes over up to as many empty levels that are spread over fewer than ten atoms.", "run_times": ["r²SCAN and HSE06 on the channel's crystal in our DFT code (4 atoms): 11 s on 16 vCPUs (Intel Xeon).", "melt, quench and vibrations of the glass with PET-MAD, 6 runs (122 atoms): 2,634 to 3,146 s each on 4 vCPUs (AMD EPYC).", "r²SCAN relaxation of the glass in our DFT code, 6 runs (122 atoms): 515 to 934 s each on 16 vCPUs (AMD EPYC, Intel Xeon).", "levels of the glass in our DFT code, once with HSE06 and twice with dielectric-dependent PBE0, 6 runs (122 atoms): 294 to 739 s each on 16 vCPUs (AMD EPYC, Intel Xeon).", "melt and quench of the insulator on the channel with PET-MAD, 10 runs (307 atoms): 1,270 to 3,228 s each on 16 vCPUs (AMD EPYC).", "r²SCAN relaxation of the stack in our DFT code, 10 runs (397 atoms): 506 to 1,417 s each on 16 vCPUs (Intel Xeon)."]}